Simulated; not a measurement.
{"formula": "Ga4AlSb5", "space_group": "R3m", "property": "point defect", "of": {"defect": "Mg on Al's site"}, "method": {"name": "HSE06 supercell at one k-point, with the atoms held where r²SCAN+rVV10 left them after a search in PBEsol, and corrected for its size", "program": "VASP 6.6.1, with our DFT code for the band gap and the permittivities, and pydefect 0.10.1 for the correction", "known_error": "Only two deep acceptors' levels were checked, which were 0.06 and 0.13 eV deeper than measured."}, "notes": ["Charges from +1 to −1 were calculated, in a supercell of 70 atoms whose images lie 11.4 Å apart. There, at one mean-value k-point, away from Γ, VASP relaxed eight defect structures with PBEsol, and then, with r²SCAN+rVV10, the best at each charge that the defect held. A relaxation stops, often at its first step in the second functional, once it is predicted to gain under 4 meV more in the first or 8 meV in the second, and that gain is counted. One that runs out of steps may have up to 50 meV left. The size correction (after Kumagai and Oba) uses a static permittivity of 15.0 to 15.2 by axis.", "Only the nearest neighbours are listed, so longer bonds may be left out.", "A shallow level's depth isn't the hybrid's own, since the model takes its mass and permittivity from the study in r²SCAN.", "The remaining notes are on the crystal's structure and ground state.", "Without spin–orbit coupling, a narrow gap in r²SCAN+rVV10 of a compound of Sb, Te, Hg or Tl can be too wide as well as too narrow.", "With spin–orbit coupling a gap in r²SCAN+rVV10 is usually too narrow, so it needn't be nearer the real one than the gap without."], "caution": "Some of these results are doubtful; see the notes after them.", "structure": {"cell": {"a": 4.325, "c": 52.961}, "sites": [["Ga", "3a", 0, 0, 0], ["Ga", "3a", 0, 0, 0.2004], ["Ga", "3a", 0, 0, 0.3998], ["Ga", "3a", 0, 0, 0.6002], ["Al", "3a", 0, 0, 0.8], ["Sb", "3a", 0, 0, 0.0499], ["Sb", "3a", 0, 0, 0.2503], ["Sb", "3a", 0, 0, 0.4498], ["Sb", "3a", 0, 0, 0.6501], ["Sb", "3a", 0, 0, 0.8504]], "relaxed_in": "r²SCAN+rVV10", "starting_structure": "a guess, made by putting other elements into another crystal's structure, and relaxing or resizing it with learned potentials"}, "values": {"host_band_gap_eV": 0.96, "stable_charges": [0, -1], "transition_levels": [{"charges": "0/-1", "above_valence_band_eV": 0.02, "below_conduction_band_eV": 0.94, "kind": "shallow acceptor"}]}, "ground_state": {"method": "r²SCAN+rVV10", "program": "our DFT code", "energy_above_hull_meV_per_atom": 1, "magnetic_order": "none"}, "notes_on_the_results": {"notes": ["VASP then ran HSE06 on two of the defect's structures and on the perfect cell, with the atoms held. Those are the states that were stable in r²SCAN or might become so, and the hybrid hasn't tested any other charge. The valence-band top is the perfect cell's highest level, moved by r²SCAN's step from its k-point to the true top, and the gap of 1.0 eV is HSE06's by our DFT code. These values leave out spin–orbit coupling, which narrows the ground state's gap by 0.21 eV.", "As the Fermi level rises through the gap, the defect's charge goes from 0 to −1. (0/−1) is shallow: no deeper state of its hole was found, and a hydrogen-like model with a calculated band mass of 0.31 free-electron masses binds it by roughly 0.019 eV. No positive state was found to be stable in the gap.", "Counting from the valence-band top, the study from r²SCAN+rVV10's energies, in the same gap, has (0/−1) shallow, about 0.019 eV from the valence-band top by a hydrogen-like model.", "At a charge of −1, it has 4 Sb at 2.72 to 2.75 Å, where Al had 4 Sb at 2.66 Å.", "In HSE06 some of the charge is in a band at a charge of 0, so that state is left out.", "These further numbers aren't settled. A state at a charge of 0 isn't counted, since some of the charge is in a band. If it is counted, then by HSE06's own states, at 0 and −1, (0/−1) lies 0.05 eV inside the valence band. The energy of so spread a hole depends on the cell. At its one k-point, the perfect crystal's highest filled level lies 0.28 eV below the valence-band top, and the hole gains up to 0.07 eV by exchange with itself."]}, "run_times": {"this_property": ["Our DFT code, r²SCAN single point, 2 runs (10 atoms): 9 s (49 k-points) and 15 s (169 k-points) on 4 vCPUs (AMD EPYC).", "Our DFT code, r²SCAN single point with band energies, 3 runs (10 atoms, 100 k-points): from 14 s (bands at 7 k-points) to 27 s (bands at 55 k-points) on 4 vCPUs (AMD EPYC), summing to 57 s.", "Our DFT code, HSE06 single point with band energies (10 atoms, 64 k-points, bands at 2 k-points): 2.0 min on 16 vCPUs (AMD EPYC).", "Our DFT code, r²SCAN DFPT Γ-point phonons, permittivity and Born charges with their ground state (10 atoms, 169 k-points, further k-points of its own for the field's response): 4.4 min on 16 vCPUs (AMD EPYC).", "pydefect, finite-size charge corrections, 8 runs: 2 to 3 s each on 4 vCPUs (AMD EPYC), summing to 17 s.", "Its runs, timed or not, include those on the perfect crystal, and the semilocal search for the defect's structures."]}}